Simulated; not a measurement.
{"formula": "Ca2MgIr4Ge3", "space_group": "P-4m2", "property": "optical response and colour of a metal", "method": {"name": "r²SCAN", "program": "dft", "known_error": "In our tests on 21 metals, its reflectance near 633 nm missed the measured one by 4 percentage points in the median, but by 19 to 28 in copper, TiN and AuAl₂, and in an earlier test by 38 in VN."}, "notes": ["The spectrum is that of independent particles, without local fields or spin–orbit coupling. The free electrons' damping isn't calculated, but taken as 0.1 eV. The transitions between bands are smeared by 0.1 eV, and their lifetimes, which would smooth peaks and dips, are left out.", "A reflectance is a flat surface's at normal incidence, and the colour is that of its mirror reflection in daylight. They and ε are means over polarisations. The film is free-standing and has that mean ε, and the sunlight is AM1.5G. The sphere is far smaller than the wavelength, and a value for a range is a mean over photon energy.", "The lowest plasmon is taken as the first energy at which ε₁ rises through zero with an ε₂ under 2, or under 5 if that zero is sharp. The strongest peak of energy loss can lie far higher. Over 8 eV ε₁ often grazes zero, so the plasmon can be many eV wide, and another zero could have counted. Its energy hasn't been tested against measurement."], "structure": {"cell": {"a": 4.146, "c": 10.544}, "sites": [["Ca", "2g", 0, 0.5, 0.2555], ["Mg", "1a", 0, 0, 0], ["Ir", "1c", 0.5, 0.5, 0.5], ["Ir", "1d", 0, 0, 0.5], ["Ir", "2g", 0, 0.5, 0.8576], ["Ge", "1b", 0.5, 0.5, 0], ["Ge", "2g", 0, 0.5, 0.6261]], "relaxed_in": "r²SCAN", "starting_structure": "a calculated one from the Alexandria database"}, "values": {"unscreened_plasma_energy_of_free_electrons_eV": 3.65, "least_unscreened_plasma_energy_over_polarisations_eV": 3.5, "polarisation_of_plasmon_and_onset": "none, as they are those of the mean ε", "lowest_plasmon_eV": 17.24, "interband_onset_eV": null, "reflectance_percent": {"450 nm": 53, "550 nm": 54, "633 nm": 52, "650 nm": 52}, "permittivity_at_633_nm": {"ε1": 2.1, "ε2": 18}, "interband_ε2": {"0.5 eV": 59, "0.75 eV": 38, "1 eV": 28, "1.25 eV": 28, "1.5 eV": 23, "2 eV": 19, "3 eV": 12, "5 eV": 5.9}, "colour_CIELAB": {"L*": 78, "a*": 0, "b*": 1, "C*": 1}, "sunlight_absorbed_by_an_opaque_piece_percent": 44, "daylight_through_a_10_nm_film_percent": 24, "width_of_hyperbolic_range_eV": 0.0, "absorption_of_a_small_sphere_in_water_um2_per_um3": {"400 to 700 nm": 17, "700 to 1350 nm": 5.0}, "mean_interband_ε2_from_800_to_2500_nm": 33}, "ground_state": {"method": "r²SCAN", "program": "dft", "energy_above_hull_meV_per_atom": 0, "magnetic_order": "none"}, "notes_on_the_results": {"notes": ["The free electrons' plasma energy is 3.65 eV (3.7 across c and 3.5 along c). The mean ε₁ first rises through zero at 1.06 eV, but with an ε₂ of 28 that is too damped to count as a plasmon. The lowest zero that is sharp, or has little loss, is the plasmon at 17.24 eV.", "Up to 8 eV, the mean ε₂ of the transitions between bands has a local peak of 59 at 0.5 eV. It is already over 1 at 0.3 eV, the lowest energy that is looked at, so no onset is given. A clear window, in which it stays under 1 just above the plasmon, is looked for only where the plasmon lies under 5 eV.", "At 633 nm, by axis, ε is 4.8 + 20i across c and −3.4 + 15i along c. Depending on the polarisation, it reflects 50% across c and 54% along c, a contrast of 4 points.", "The absorption of a small sphere of it in water has no strong, clear peak between 0.5 and 5 eV, but rises to 69 μm² per μm³ by 5 eV. The sphere's plasmon needs ε₁ near −3.5 and a small ε₂.", "From 0.89 eV to 2.25 eV, ε₁ is negative for one polarisation and positive for another, and that is the widest of several such stretches. But to count as hyperbolic it has to be larger in size than ε₂ in both, and no such range is 0.05 eV wide. Within that stretch it comes nearest at 1.30 eV, where ε is 9.9 + 23i across c and −16 + 38i along c."]}, "run_times": {"this_property": ["r²SCAN single point with independent-particle optics (10 atoms, 324 k-points, 162-point k-mesh for the optics, 158 bands, k·p interpolation between the k-points): 2.1 min on 4 vCPUs (AMD EPYC)."]}}